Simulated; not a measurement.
{"material": "amorphous SiO₂/largely crystalline HfO₂ with an oxide layer of 50% In and 50% Nd", "family": "dipole layers between amorphous silica and largely crystalline hafnia", "design": {"dopant": "Nd", "codopant": "In", "share": 50}, "added_cations_1e14_per_cm2": {"In": 3.63, "Nd": 3.63}, "method": "Learned potentials made this structure. NEP89 quenched the two films, and PET-MAD relaxed them, and then, with every mass set to 25 u, melted the middle of the stack at 5000 K, held it at 3200 K for 4.5 ps, cooled it to 1400 K in 9 ps and then to 100 K, and relaxed it. r²SCAN in our DFT code at 500 eV (PAW, Γ point, dipole correction) then relaxed it for up to 12 steps, towards 0.12 eV/Å. Atoms tagged 0 stayed where the potentials put them, and those tagged 2 moved as one body. The undoped stacks' and crystalline oxides' values were calculated beforehand in our DFT code, with the same PAW files. A threshold shift is the vacuum step of a blank, which is the same stack with a layer of HfO₂, less this stack's. The learned potential is poor for open 4f shells, so it melted La in place of Nd, and only the DFT relaxation tells the two apart. There Nd is trivalent, with its 4f electrons held in the core, so their levels are left out of the gap.", "check_against_measurements": "This method missed its check: for six elements, differences between mean shifts were 0.32 V off, where 0.25 was allowed and predicting no change gives 0.44. That supports a large change's direction, and not its size. The other quantities are unchecked. No measured shift was compared for In. No measured shift was compared for Nd.", "limits": "There is no silicon channel, gate metal or fixed charge, and the layer was put at the interface by hand. The potentials have no explicit long-range electrostatics. PET-MAD's energies favour large dipoles more than r²SCAN's do, so it probably exaggerates differences between layers. The slab's free faces can set its gap. The melt's height is fixed by an assumed volume for each oxide, which the added thickness mostly repeats.", "note": "This is one small glass. Its step scatters from glass to glass by 0.6 to 1.2 V, depending on the layer, so only the mean of many is a prediction. A state's shares are as our DFT code divides it among the atoms, and another division would give other shares.", "caution": "Some of these results are doubtful; see the notes after them.", "zero_of_the_shifts": "The blank only adds HfO₂ to HfO₂, which should shift nothing, yet its vacuum step lies 0.26 ± 0.05 V from that of the stack with no layer, for an unknown cause. So the zero of these shifts is unsure by about that much, and those from the blank were mostly more negative than the measured ones.", "threshold_shift_of_all_cells_V": {"mean": -0.443, "standard_error": 0.072, "cells": 127, "mean_from_the_stack_with_no_layer": -0.181}, "r2SCAN": {"vacuum_step_hafnia_less_silica_eV": -2.36, "slab_gap_eV": 3.64, "highest_filled_state_shares": {"O": 0.95, "Si": 0.03, "Hf": 0.0, "Nd": 0.02, "In": 0.0}, "lowest_empty_state_shares": {"O": 0.48, "Si": 0.0, "Hf": 0.35, "Nd": 0.06, "In": 0.11}, "threshold_shift_V": 1.592, "largest_force_left_eV_per_angstrom": 0.066, "dopants": {"In": {"effective_coordination_number": 5.12, "oxygen_bond_angstrom": 2.166, "share_of_its_oxygens_on_Si": 0.22, "share_of_its_oxygens_on_Hf": 0.67}, "Nd": {"effective_coordination_number": 5.54, "oxygen_bond_angstrom": 2.391, "share_of_its_oxygens_on_Si": 0.5, "share_of_its_oxygens_on_Hf": 0.44}}, "Si_O_Si_bridges": 43, "oxygens_on_one_Si": 10, "O_O_bonds": 0}, "structure_from_the_learned_potentials": {"cell_angstrom": [10.5, 10.5, 29.0], "elements": "O Si Si O O Si Si O O Si O O O O O O Si Si O O O O O Si O O O O O Si O O Si Si Si O O O O O Si O Si O O Si O Si O O O O O O Si Si Si O Si O Si O O O O O Si Si Si O O O O O Hf O O O O O Hf O Hf O Hf O O O O Hf O O O O O Hf O Hf Hf O Hf O O Hf Hf O O O O Hf O O Hf O O Hf Hf O Hf Hf O Hf Hf O O O Hf O O O O Hf O Hf O O Hf Hf O O O O O O O Nd O Nd O O O O O Nd In In O In O O O Nd O In", "tags": "10001001011011011111001100001111101001110010110010011001110010110010011122221221212122121122222112222121121211221221121211111121211221122211111111111111111111111111", "positions_angstrom": [[3.29, 4.281, 9.676], [0.858, 0.258, 6.534], [0.683, 7.931, 6.186], [0.767, 7.976, 7.817], [8.372, 8.239, 16.286], [5.648, 7.048, 6.441], [1.409, 3.101, 6.599], [4.273, 6.735, 13.071], [6.904, 7.275, 5.389], [3.891, 1.678, 11.614], [1.011, 2.09, 13.924], [8.52, 2.298, 8.062], [7.001, 2.071, 13.164], [7.359, 10.134, 11.937], [2.857, 6.079, 7.906], [2.963, 0.738, 12.575], [0.458, 9.236, 11.216], [6.865, 1.194, 11.838], [0.984, 5.577, 9.665], [5.115, 5.598, 15.197], [10.346, 3.455, 6.341], [1.143, 9.414, 5.652], [4.124, 3.101, 12.29], [1.52, 0.709, 13.273], [4.306, 6.373, 5.785], [8.108, 4.556, 6.84], [7.948, 8.412, 7.473], [8.141, 2.042, 5.589], [7.593, 7.713, 11.305], [8.08, 2.946, 9.489], [1.809, 9.023, 10.276], [0.421, 0.049, 12.192], [4.495, 7.072, 11.478], [8.178, 8.204, 5.853], [6.634, 8.988, 11.036], [1.36, 10.481, 8.057], [1.685, 6.778, 5.658], [3.161, 1.707, 10.14], [6.521, 9.434, 9.484], [0.088, 7.999, 12.184], [8.206, 0.493, 6.142], [6.148, 6.028, 7.589], [0.151, 4.507, 10.588], [6.993, 0.261, 7.237], [1.259, 6.276, 13.828], [4.507, 7.043, 14.7], [1.627, 2.932, 8.186], [8.802, 3.104, 6.665], [10.038, 9.384, 9.851], [5.395, 8.51, 7.17], [6.852, 3.969, 9.091], [9.344, 3.864, 9.913], [3.199, 6.768, 10.557], [9.749, 0.4, 6.656], [2.838, 5.842, 6.312], [2.317, 2.982, 9.663], [7.29, 6.169, 10.861], [5.621, 6.067, 10.86], [6.639, 9.308, 7.906], [1.596, 1.596, 5.966], [10.457, 6.511, 12.96], [2.412, 4.269, 6.026], [5.1, 8.576, 11.437], [7.672, 1.883, 10.597], [9.667, 7.594, 5.663], [8.064, 9.692, 5.148], [2.604, 5.73, 9.46], [0.899, 9.18, 8.908], [7.376, 5.182, 8.158], [7.988, 6.125, 9.359], [1.149, 3.234, 10.776], [10.271, 5.305, 11.92], [4.71, 6.42, 22.041], [4.38, 8.169, 23.852], [3.231, 9.92, 23.426], [7.188, 4.67, 23.806], [2.389, 1.248, 16.205], [9.633, 8.173, 23.849], [7.231, 9.923, 21.846], [8.661, 2.904, 18.128], [0.567, 1.17, 22.32], [8.466, 6.11, 17.842], [5.824, 4.669, 22.328], [0.733, 4.628, 20.163], [3.234, 2.92, 23.424], [1.936, 4.675, 23.802], [3.09, 4.961, 19.205], [7.237, 6.414, 21.844], [6.086, 1.39, 16.561], [7.688, 9.924, 19.741], [4.707, 2.92, 22.033], [4.706, 9.923, 22.042], [9.958, 6.424, 22.036], [1.935, 1.17, 23.792], [9.632, 4.675, 23.852], [2.028, 9.788, 19.731], [3.934, 10.114, 19.486], [8.487, 6.42, 23.429], [5.822, 1.172, 22.331], [9.63, 1.166, 23.848], [8.485, 2.921, 23.434], [6.441, 9.666, 18.168], [1.982, 2.924, 21.84], [2.185, 3.111, 19.68], [1.151, 2.755, 15.832], [7.237, 2.921, 21.848], [1.09, 1.191, 20.095], [9.958, 2.924, 22.044], [4.243, 9.619, 16.875], [2.271, 9.727, 16.25], [9.952, 9.92, 22.031], [7.191, 8.17, 23.798], [9.899, 4.604, 18.277], [1.982, 9.917, 21.839], [1.986, 6.42, 21.84], [7.531, 2.939, 19.833], [7.225, 6.287, 19.612], [4.376, 1.175, 23.852], [4.851, 8.347, 18.549], [3.234, 6.419, 23.427], [10.327, 4.607, 16.241], [10.091, 1.24, 18.345], [1.814, 6.424, 19.717], [0.545, 6.394, 18.157], [0.795, 8.218, 20.232], [0.867, 2.972, 18.143], [0.573, 4.674, 22.325], [5.747, 6.577, 18.089], [1.938, 8.172, 23.796], [2.931, 7.866, 18.859], [1.233, 10.227, 17.961], [8.485, 9.92, 23.428], [7.188, 1.174, 23.807], [9.586, 7.995, 17.808], [5.956, 8.113, 20.239], [4.378, 4.666, 23.847], [0.571, 8.174, 22.321], [5.82, 8.171, 22.328], [8.6, 4.732, 19.938], [8.783, 1.196, 19.999], [6.22, 1.262, 20.029], [0.6, 8.267, 16.3], [8.463, 7.998, 19.631], [3.754, 2.549, 18.632], [1.497, 9.998, 14.393], [5.856, 4.185, 13.137], [3.196, 7.493, 15.569], [7.633, 6.104, 15.542], [9.195, 6.845, 13.938], [7.897, 0.041, 14.89], [2.51, 4.349, 16.153], [9.942, 1.594, 16.292], [5.324, 0.973, 11.37], [9.623, 9.175, 14.444], [1.397, 6.176, 15.842], [4.963, 0.95, 18.233], [6.094, 4.508, 20.061], [7.865, 2.019, 15.456], [5.791, 8.042, 14.917], [9.151, 9.959, 18.238], [7.615, 5.101, 11.993], [4.461, 4.489, 17.319], [7.236, 3.909, 15.279], [6.332, 9.775, 15.967]]}, "structure_after_r2SCAN": {"cell_angstrom": [10.5, 10.5, 29.0], "elements": "O Si Si O O Si Si O O Si O O O O O O Si Si O O O O O Si O O O O O Si O O Si Si Si O O O O O Si O Si O O Si O Si O O O O O O Si Si Si O Si O Si O O O O O Si Si Si O O O O O Hf O O O O O Hf O Hf O Hf O O O O Hf O O O O O Hf O Hf Hf O Hf O O Hf Hf O O O O Hf O O Hf O O Hf Hf O Hf Hf O Hf Hf O O O Hf O O O O Hf O Hf O O Hf Hf O O O O O O O Nd O Nd O O O O O Nd In In O In O O O Nd O In", "tags": "10001001011011011111001100001111101001110010110010011001110010110010011122221221212122121122222112222121121211221221121211111121211221122211111111111111111111111111", "positions_angstrom": [[3.298, 4.29, 9.688], [0.858, 0.258, 6.534], [0.683, 7.931, 6.186], [0.767, 7.976, 7.817], [8.519, 8.103, 16.137], [5.648, 7.048, 6.441], [1.409, 3.101, 6.599], [4.421, 6.579, 12.894], [6.904, 7.275, 5.389], [3.936, 1.618, 11.539], [1.223, 1.956, 13.704], [8.52, 2.298, 8.062], [7.075, 2.05, 13.159], [7.389, 10.124, 11.923], [2.857, 6.079, 7.906], [3.056, 0.515, 12.361], [0.437, 9.132, 11.174], [6.943, 1.187, 11.812], [0.993, 5.568, 9.688], [5.236, 5.486, 15.014], [10.346, 3.455, 6.341], [1.143, 9.414, 5.652], [4.063, 2.987, 12.341], [1.639, 0.535, 13.099], [4.306, 6.373, 5.785], [8.108, 4.556, 6.84], [7.948, 8.412, 7.473], [8.141, 2.042, 5.589], [7.613, 7.704, 11.312], [8.094, 2.952, 9.474], [1.806, 8.988, 10.264], [0.407, -0.061, 12.148], [4.543, 7.079, 11.335], [8.178, 8.204, 5.853], [6.656, 8.98, 11.032], [1.36, 10.481, 8.057], [1.685, 6.778, 5.658], [3.225, 1.712, 10.065], [6.535, 9.422, 9.484], [0.108, 7.89, 12.153], [8.206, 0.493, 6.142], [6.148, 6.028, 7.589], [0.166, 4.456, 10.557], [6.993, 0.261, 7.237], [1.439, 6.112, 13.619], [4.691, 6.936, 14.479], [1.627, 2.932, 8.186], [8.802, 3.104, 6.665], [10.015, 9.321, 9.83], [5.395, 8.51, 7.17], [6.852, 3.969, 9.091], [9.364, 3.863, 9.857], [3.186, 6.801, 10.516], [9.749, 0.4, 6.656], [2.838, 5.842, 6.312], [2.346, 2.978, 9.641], [7.269, 6.183, 10.809], [5.642, 6.203, 10.542], [6.639, 9.308, 7.906], [1.596, 1.596, 5.966], [10.55, 6.381, 12.905], [2.412, 4.269, 6.026], [5.116, 8.597, 11.452], [7.769, 1.884, 10.602], [9.667, 7.594, 5.663], [8.064, 9.692, 5.148], [2.603, 5.73, 9.45], [0.899, 9.18, 8.908], [7.376, 5.182, 8.158], [8.041, 6.102, 9.35], [1.171, 3.195, 10.756], [10.191, 5.196, 11.896], [5.021, 6.084, 21.726], [4.691, 7.834, 23.537], [3.543, 9.584, 23.111], [7.5, 4.334, 23.49], [2.771, 1.006, 15.887], [9.944, 7.837, 23.534], [7.543, 9.588, 21.531], [8.928, 2.594, 17.775], [0.879, 0.834, 22.004], [8.758, 5.819, 17.512], [6.136, 4.334, 22.012], [1.028, 4.332, 19.853], [3.546, 2.584, 23.108], [2.248, 4.34, 23.487], [3.415, 4.665, 18.91], [7.549, 6.078, 21.529], [6.383, 1.194, 16.443], [8.017, 9.654, 19.459], [5.019, 2.584, 21.718], [5.017, 9.587, 21.726], [10.27, 6.088, 21.721], [2.246, 0.834, 23.477], [9.943, 4.34, 23.537], [2.326, 9.46, 19.429], [4.234, 9.755, 19.256], [8.799, 6.085, 23.114], [6.134, 0.837, 22.016], [9.941, 0.83, 23.532], [8.797, 2.586, 23.119], [6.742, 9.37, 17.939], [2.293, 2.588, 21.524], [2.499, 2.828, 19.384], [1.494, 2.517, 15.595], [7.549, 2.585, 21.533], [1.395, 0.872, 19.816], [10.269, 2.588, 21.729], [4.556, 9.392, 16.633], [2.571, 9.493, 15.965], [10.263, 9.585, 21.716], [7.502, 7.834, 23.483], [10.179, 4.287, 17.944], [2.293, 9.582, 21.524], [2.298, 6.084, 21.524], [7.804, 2.626, 19.5], [7.51, 5.977, 19.292], [4.688, 0.839, 23.536], [5.146, 8.034, 18.232], [3.545, 6.084, 23.112], [10.642, 4.241, 15.952], [10.43, 0.934, 18.057], [2.119, 6.101, 19.388], [0.855, 6.066, 17.815], [1.086, 7.885, 19.912], [1.18, 2.677, 17.871], [0.884, 4.339, 22.01], [6.063, 6.263, 17.706], [2.25, 7.836, 23.481], [3.22, 7.554, 18.519], [1.593, 10.01, 17.674], [8.797, 9.584, 23.113], [7.5, 0.839, 23.492], [9.842, 7.689, 17.542], [6.195, 7.698, 19.926], [4.69, 4.33, 23.531], [0.883, 7.838, 22.006], [6.132, 7.836, 22.012], [8.882, 4.404, 19.61], [9.084, 0.947, 19.698], [6.516, 0.925, 19.772], [0.81, 8.064, 16.087], [8.728, 7.68, 19.362], [4.067, 2.269, 18.365], [1.643, 9.805, 14.193], [5.83, 4.02, 13.166], [3.375, 7.424, 15.302], [7.658, 6.049, 15.375], [9.373, 6.705, 13.97], [8.196, -0.01, 14.72], [2.852, 4.134, 15.929], [10.31, 1.287, 16.05], [5.417, 1.031, 11.293], [9.859, 9.034, 14.363], [1.668, 5.915, 15.613], [5.194, 0.625, 18.006], [6.374, 4.196, 19.729], [8.08, 1.957, 15.377], [6.026, 7.866, 14.703], [9.522, 9.645, 18.04], [7.422, 5.133, 12.009], [4.849, 4.159, 17.044], [7.132, 3.781, 15.409], [6.661, 9.615, 15.745]]}, "notes_on_the_results": {"known_limit": "Where our DFT code holds a lanthanide's 4f shell in the core, it uses pslibrary's PAW files with an added f projector. That projector was set by agreement with VASP, so a repeat in VASP isn't wholly independent. "}, "run_times": ["melt and quench of 2 cells with the learned potential PET-MAD, 64 runs (164 atoms): 2,757 to 4,960 s each on 4 vCPUs (AMD EPYC, Intel Xeon).", "r²SCAN relaxation in our DFT code, 127 runs (164 atoms): 118 to 1,465 s each on 16 vCPUs (AMD EPYC, Intel Xeon).", "HSE06 single point in our DFT code, 4 runs (164 atoms): 840 to 1,235 s each on 16 vCPUs (Intel Xeon)."]}